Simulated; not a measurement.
{"formula": "Rb2Li14Pb3O14", "space_group": "Immm", "property": "point defect", "of": {"defect": "Pb vacancy", "site": ["Pb", "4i", 0, 0, 0.228]}, "method": {"name": "r²SCAN supercell at one k-point, searched from several starting structures in PBEsol, corrected for its size, and set against HSE06's band edges", "program": "VASP 6.6.1, with our DFT code for the band edges and the permittivity, and pydefect 0.10.1 for the correction", "known_error": "This sort of defect wasn't checked systematically, but donors' levels deeper than 0.1 eV were 0.4 eV from measured ones on average, and anion vacancies' 0.6 eV, and localised holes were up to 0.8 eV too deep; formation energies were 0.5 eV off for Schottky and Frenkel pairs, nearly all in halides, and a like calculation of neutral oxygen vacancies was 0.8 eV off."}, "notes": ["O₂ is taken as no richer than at 1000 K and 1 bar, and all else is at 0 K.", "The remaining notes are on the crystal's structure and ground state.", "The gap in r²SCAN is typically 20 to 30% too narrow, by our tests."], "caution": "Some of these results are doubtful; see the notes after them.", "structure": {"cell": {"a": 7.27, "b": 7.958, "c": 12.837}, "sites": [["Rb", "4e", 0.2671, 0, 0], ["Li", "4g", 0, 0.3421, 0], ["Li", "8l", 0, 0.3547, 0.2688], ["Li", "16o", 0.2273, 0.344, 0.1345], ["Pb", "2c", 0.5, 0.5, 0], ["Pb", "4i", 0, 0, 0.228], ["O", "4f", 0.2048, 0.5, 0], ["O", "8l", 0, 0.187, 0.3728], ["O", "8l", 0, 0.2184, 0.1289], ["O", "8m", 0.2915, 0, 0.2497]], "relaxed_in": "r²SCAN", "starting_structure": "a calculated one from the Materials Project"}, "values": {"host_band_gap_eV": 3.42, "stable_charges": [3, 2, 1, 0, -1, -2, -3], "transition_levels": [{"charges": "+3/+2", "above_valence_band_eV": 0.07, "below_conduction_band_eV": 3.35}, {"charges": "+2/+1", "above_valence_band_eV": 0.97, "below_conduction_band_eV": 2.45}, {"charges": "+1/0", "above_valence_band_eV": 1.35, "below_conduction_band_eV": 2.07}, {"charges": "0/-1", "above_valence_band_eV": 1.9, "below_conduction_band_eV": 1.52}, {"charges": "-1/-2", "above_valence_band_eV": 2.14, "below_conduction_band_eV": 1.28}, {"charges": "-2/-3", "above_valence_band_eV": null, "below_conduction_band_eV": null}], "formation_energy_with_fermi_level_at_valence_band_top_eV": {"+3": 3.09, "+2": 3.16, "+1": 4.14, "0": 5.49, "-1": 7.39, "-2": 9.54, "-3": 12.12, "-4": 15.63}, "formation_energy_with_fermi_level_in_mid_gap_eV": 5.49, "growth_for_these_energies": {"favours_the_defect": "most", "chemical_potentials_from_elements_at_0_K_eV": {"Pb": -1.98}, "in_equilibrium_with": ["O₂ gas at 1000 K and 1 bar", "solid Rb₂Li₂PbO₄ from Alexandria", "solid Li₂O from the Materials Project"]}, "opposite_growth": {"chemical_potentials_from_elements_at_0_K_eV": {"Pb": -1.06}, "in_equilibrium_with": ["solid Li₂O from the Materials Project", "solid PbO from the Materials Project", "solid Rb₂Pb₂O₃ from the Materials Project"], "adds_to_formation_energy_eV": 0.92}, "unpaired_electrons": {"+3": 1, "+2": 0, "+1": 1, "0": 0, "-1": 3, "-2": 2, "-3": 1}, "capture_of_a_carrier": {"charge_before": 1, "captures": "electron", "zero_phonon_line_eV": 2.07, "relaxation_energy_eV": 0.95, "mean_phonon_energy_meV": 63, "huang_rhys_factor": 15.2, "classical_barrier_to_nonradiative_capture_eV": 0.33, "emission_peak_if_radiative_eV": 1.12, "emission_width_at_300_K_eV": 0.63}}, "ground_state": {"method": "r²SCAN", "program": "our DFT code", "energy_above_hull_meV_per_atom": 0, "magnetic_order": "none"}, "notes_on_the_results": {"notes": ["Charges from +4 to −4 were calculated, in a supercell of 132 atoms whose images lie 10.8 Å apart. There, at one mean-value k-point, away from Γ, VASP relaxed 77 defect structures with PBEsol, and then, with r²SCAN, the best at each charge that the defect held. A relaxation stops, often at its first step in the second functional, once it is predicted to gain under 4 meV more in the first or 8 meV in the second, and that gain is counted. One that runs out of steps may have up to 50 meV left. The size correction (after Kumagai and Oba) uses a static permittivity of 8.5 to 14.4 by axis. Of two sites it is on the one that is lowest at a charge of −4, by 0.09 eV in PBEsol. Its other charges were started only there, and on another site its levels may differ.", "Aligned by the mean electrostatic potential, HSE06's valence-band top lies 0.65 eV below r²SCAN's, and its conduction-band bottom 0.22 eV above r²SCAN's, whose gap is 2.55 eV with the supercell's settings. These values leave out spin–orbit coupling, which widens the ground state's gap by 0.02 eV. Unless it is said below, a deep level stays put while those edges move, so its depth changes by that edge's shift.", "The level (−2/−3) isn't settled, since if the localised hole comes out too deep, it comes out too near the valence band. The crossing (−2/−4) doesn't depend on that, and lies 3.05 eV above the valence-band top.", "At a charge of −4, its 6 nearest O (at first 2.14 to 2.38 Å away) move about 0.3 Å outwards. At a charge of −2, with two unpaired electrons and 72% of the atoms' spin on two O, its 6 nearest O (at first 2.14 to 2.38 Å away) move by 0.2 to 0.4 Å outwards. At a charge of −1, with three unpaired electrons and 88% of the atoms' spin on four O, its 6 nearest O (at first 2.14 to 2.38 Å away) move by 0.1 to 0.4 Å outwards. At a charge of 0, one O atom nearby moves 2.1 Å, into the empty site, and then has 2 O at 1.48 Å. At a charge of +1, with one unpaired electron and 68% of the atoms' spin on one O, one O atom nearby moves 2.2 Å, into the empty site, and then has 2 O at 1.46 Å. At a charge of −3 the defect has the localised hole. 75% of its orbital is on one O. The O's 4 bonds to Li, of 1.79 to 1.81 Å, lengthen by 0.07 Å, and its bond to Rb, of 2.71 Å, lengthens by 0.16 Å.", "At a charge of +1 the defect can capture an electron from the conduction-band bottom, which frees 2.07 eV. The atoms then move, by 2.7 amu^½ Å in mass-weighted distance, and give 0.95 eV to phonons, so the emission peaks at 1.12 eV. Of that relaxation, 0.34 eV is the correction for the cell's size, mostly for the ions' polarisation beyond it. The motion and its forces are only those within the cell. By the forces that set off that motion, the phonons' mean energy is 63 meV, and so the Huang–Rhys factor is 15. That makes the band 0.58 eV wide at half its height in the cold, and 0.63 eV at 300 K. The two states' parabolas cross 0.33 eV up, which is the classical barrier to capture without light. Any error in HSE06's gap passes into these energies. Stiff modes rule the phonons' mean energy, so the Huang–Rhys factor is a lower bound. The electron is taken from its band's edge, though by this method it first traps itself in this crystal, by 0.41 eV, which would lower the zero-phonon line by as much. In our tests in GaN, this method's emission peaks were 0.15 to 0.9 eV too low.", "At a charge of +4 and 0 at least one starting structure didn't settle, or rearranged the whole cell, and is left out. At a charge of −2 or above, the vacancy's holes can bond the anions around it in many ways. So further starting structures brought those anions together, or moved one towards the empty site. The most promising new structures, if any, were also relaxed in r²SCAN, and count where it finds them clearly lower. A still lower one isn't ruled out. That near the valence-band top, and at so high a charge, (+3/+2) may not lie in the gap at all, given the error of the correction for the cell's size.", "By this method a hole also traps itself in the perfect crystal, by 0.61 eV, so no more than the rest of its depth binds it to the defect.", "These numbers aren't settled, and are only for information. Counted from the valence-band top, the runs put the level (−2/−3) at 2.58 eV.", "The size correction reaches 3.5 eV, so the energy at a charge of −4 is less sure. The level (+3/+2) lies inside r²SCAN's own valence band, and would leave the gap if it moved with that edge to HSE06's. By this method, the last hole at a charge of +3 is bound hardly more deeply, if at all, than one that traps itself in the perfect crystal, which gains 0.61 eV with its self-interaction avoided. So it may belong or pass to the host, and that charge may not be stable. Its structure at a charge of +3 and +2 isn't described here, and may differ by bonds that are broken or made. Each charge's spin was chosen at a k-point that splits degenerate levels, and in PBEsol unless another came close there, so a higher one may be the true one. Only the nearest neighbours are listed, so longer bonds may be left out. In such a compound of Pb, HSE06's gap may be too wide as well as too narrow, and the levels' depths err with it. The edges' error also passes into the formation energies of charged states, and of those with a shallow or localised carrier."]}, "run_times": {"this_property": ["Our DFT code, r²SCAN single point (33 atoms, 32 k-points): 19 s on 4 vCPUs (AMD EPYC).", "Our DFT code, HSE06 single point with band energies (33 atoms, 32 k-points, bands at 2 k-points): 2.3 min on 16 vCPUs (AMD EPYC).", "Our DFT code, r²SCAN single point with band energies (33 atoms, 4×4×4 k-mesh, bands at 4 k-points): 7 s on 16 vCPUs (AMD EPYC).", "Our DFT code, r²SCAN DFPT Γ-point phonons, permittivity and Born charges with their ground state (33 atoms, 48 k-points, further k-points of its own for the field's response): 89 s on 16 vCPUs (AMD EPYC).", "pydefect, finite-size charge corrections, 80 runs: 2 to 12 s each on 4 vCPUs, summing to 4.1 min.", "Its runs, timed or not, include those on the perfect crystal, and any on an element, but not those behind its hull of competing phases."]}}